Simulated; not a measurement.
{"formula": "CaNiO3", "space_group": "P6_3mc", "property": "electric field gradients and quadrupole couplings", "method": {"name": "r²SCAN+U (U = 2.4 eV on Ni)", "program": "our DFT code", "known_error": "In our tests on 74 crystals, none a known magnet or with a U, 83 quadrupole couplings lay typically 10% from the measured ones, but small ones can be far off, and in four salts with nearly degenerate d orbitals Fe's Mössbauer splittings were mostly 1.6 to 3 times too large."}, "notes": ["The gradients are for atoms at rest. Vzz is the tensor's principal value of largest size. A coupling is the size of eQVzz/h, for the isotope's tabulated quadrupole moment Q (Stone, IAEA, INDC(NDS)-0833, 2021).", "The gradient at Ni is less sure than the known error says. In our repeats of gradients over 0.3 × 10²¹ V/m² that passed our other checks, our DFT code's and VASP's sizes differed by over a quarter at 17 of 48 sites of Ni and 12 of 44 of Ir, against 4% of all others.", "The remaining notes are on the crystal's structure and ground state.", "In a compound of low-spin Fe, Co or Ni without moments, the gap in r²SCAN+U can be too wide as well as too narrow."], "caution": "The crystal's structure or ground state is in some doubt; see the notes after the results.", "values": {"sites": {"Ca": {"Vzz_1e21_V_per_m2": 1.31, "asymmetry": 0.0, "isotope": "43Ca", "quadrupole_coupling_size_MHz": 1.29, "highest_NQR_line_MHz": 0.276}, "Ni": {"Vzz_1e21_V_per_m2": 1.88, "asymmetry": 0.0, "isotope": "61Ni", "quadrupole_coupling_size_MHz": 7.38, "highest_NQR_line_MHz": 3.69}, "O": {"Vzz_1e21_V_per_m2": -12.2, "asymmetry": 0.2, "Vzz_axis": "at right angles to c", "isotope": "17O", "quadrupole_coupling_size_MHz": 7.56, "highest_NQR_line_MHz": 2.25}}}, "structure": {"cell": {"a": 5.205, "c": 4.783}, "sites": [["Ca", "2b", "1/3", "2/3", 0], ["Ni", "2a", 0, 0, 0.1341], ["O", "6c", 0.1569, 0.8431, 0.3802]], "relaxed_in": "r²SCAN+U (U = 2.4 eV on Ni)", "starting_structure": "a calculated one from the Materials Project"}, "ground_state": {"method": "r²SCAN+U", "program": "our DFT code", "energy_above_hull_meV_per_atom": 66, "magnetic_order": "none"}, "notes_on_the_results": {"notes": ["By Löwdin's projections, O's p orbital along the axis of Vzz holds 1.85 electrons, and the two across it 1.54 each on average. These counts move charge from anions to cations, so they compare only between sites with like neighbours, and to about 0.03 electron. In our tests such counts followed large changes of a gradient, but not always those of about 10%.", "The remaining notes are on the crystal's structure and ground state.", "The crystal's relaxation moved far from the starting structure.", "Another structure of this formula, one from our own calculations in space group P6_322, lies 55 meV per atom below the crystal."]}, "run_times": {"this_property": ["Our DFT code, r²SCAN+U single point with electric field gradients (10 atoms, 392 k-points): 14 s on 4 vCPUs (Intel Xeon).", "Our DFT code, r²SCAN+U single point (10 atoms, 392 k-points): 20 s on 4 vCPUs (AMD EPYC).", "Together these used 2.3 vCPU-minutes."]}}